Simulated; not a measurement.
{"formula": "CaNbRh2", "space_group": "P4/mmm", "property": "optical response and colour of a metal", "method": {"name": "r²SCAN", "program": "dft", "known_error": "In our tests on 21 metals, its reflectance near 633 nm missed the measured one by 4 percentage points in the median, but by 19 to 28 in copper, TiN and AuAl₂, and in an earlier test by 38 in VN."}, "notes": ["The spectrum is that of independent particles, without local fields or spin–orbit coupling. The free electrons' damping isn't calculated, but taken as 0.1 eV. The transitions between bands are smeared by 0.1 eV, and their lifetimes, which would smooth peaks and dips, are left out.", "A reflectance is a flat surface's at normal incidence, and the colour is that of its mirror reflection in daylight. They and ε are means over polarisations. The film is free-standing and has that mean ε, and the sunlight is AM1.5G. The sphere is far smaller than the wavelength, and a value for a range is a mean over photon energy. The dip is the lowest clear local minimum from 390 to 750 nm, and its place is only rough.", "The lowest plasmon is taken as the first energy at which ε₁ rises through zero with an ε₂ under 2, or under 5 if that zero is sharp. The strongest peak of energy loss can lie far higher. Over 8 eV ε₁ often grazes zero, so the plasmon can be many eV wide, and another zero could have counted. Its energy hasn't been tested against measurement."], "values": {"unscreened_plasma_energy_of_free_electrons_eV": 3.98, "least_unscreened_plasma_energy_over_polarisations_eV": 3.28, "polarisation_of_plasmon_and_onset": "across c", "lowest_plasmon_eV": 10.85, "interband_onset_eV": null, "reflectance_percent": {"450 nm": 51, "550 nm": 52, "633 nm": 47, "650 nm": 47}, "permittivity_at_633_nm": {"ε1": 10, "ε2": 18}, "dip_in_reflectance": {"wavelength_nm": 670, "reflectance_percent": 47}, "interband_ε2": {"0.5 eV": 27, "0.75 eV": 29, "1 eV": 36, "1.25 eV": 25, "1.5 eV": 17, "2 eV": 19, "3 eV": 16, "5 eV": 9.6}, "colour_CIELAB": {"L*": 77, "a*": -5, "b*": -1, "C*": 5}, "sunlight_absorbed_by_an_opaque_piece_percent": 46, "daylight_through_a_10_nm_film_percent": 19, "width_of_hyperbolic_range_eV": 0.0, "absorption_of_a_small_sphere_in_water_um2_per_um3": {"400 to 700 nm": 12, "700 to 1350 nm": 5.3}, "mean_interband_ε2_from_800_to_2500_nm": 28}, "structure": {"cell": {"a": 3.173, "c": 7.303}, "sites": [["Ca", "1a", 0, 0, 0], ["Nb", "1b", 0, 0, 0.5], ["Rh", "2h", 0.5, 0.5, 0.3016]], "relaxed_in": "r²SCAN", "starting_structure": "a calculated one from the Alexandria database"}, "ground_state": {"method": "r²SCAN", "program": "dft", "energy_above_hull_meV_per_atom": 0, "magnetic_order": "none"}, "notes_on_the_results": {"notes": ["The free electrons' plasma energy is 3.98 eV (4.3 across c and 3.3 along c). The plasmon is given for light polarised across c, where the crystal conducts best. That polarisation's ε₁ first rises through zero at 0.77 eV, but with an ε₂ of 41 that is too damped to count as a plasmon. The lowest zero that is sharp, or has little loss, is the plasmon at 10.85 eV.", "Up to 8 eV, the mean ε₂ of the transitions between bands has local peaks of 37 at 1.0 eV, 25 at 2.3 eV and 18 at 3.8 eV. For light polarised across c, the ε₂ of the transitions between bands is already over 1 at 0.3 eV, the lowest energy that is looked at, so no onset is given. A clear window, in which it stays under 1 just above the plasmon, is looked for only where the plasmon lies under 5 eV.", "At 633 nm, depending on the polarisation, it reflects 45% across c and 53% along c, a contrast of 8 points.", "Between 0.5 and 5 eV, a small sphere of it in water absorbs with its most prominent peak at 3.20 eV, where its cross-section for each volume is 23 μm² per μm³ and ε is 2.6 + 9.8i for the polarisation that absorbs most. By 5 eV that cross-section has risen further, to 57. The sphere's plasmon needs ε₁ near −3.5 and a small ε₂.", "From 0.95 eV to 1.68 eV, ε₁ is negative for one polarisation and positive for another, and that is the widest of several such stretches. But to count as hyperbolic it has to be larger in size than ε₂ in both, and no such range is 0.05 eV wide. Within that stretch it comes nearest at 1.32 eV, where ε is −11 + 24i across c and 17 + 20i along c."]}, "run_times": {"this_property": ["r²SCAN single point with independent-particle optics (4 atoms, 768 k-points, 192-point k-mesh for the optics, 72 bands, k·p interpolation between the k-points): 37 s on 4 vCPUs (AMD EPYC)."]}}